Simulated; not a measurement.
{"formula": "GaSb", "space_group": "P6_3mc", "property": "point defect", "of": {"defect": "Si on Ga's site"}, "method": {"name": "r²SCAN+rVV10 supercell at one k-point, searched from several starting structures in PBEsol, corrected for its size, and set against HSE06's band edges", "program": "VASP 6.6.1, with our DFT code for the band edges and the permittivity, and pydefect 0.10.1 for the correction"}, "notes": ["Charges from +1 to −1 were calculated, in a supercell of 48 atoms whose images lie 11.2 Å apart. There, at one mean-value k-point, away from Γ, VASP relaxed twelve defect structures with PBEsol, and then, with r²SCAN+rVV10, the best at each charge that the defect held. A relaxation stops, often at its first step in the second functional, once it is predicted to gain under 4 meV more in the first or 8 meV in the second, and that gain is counted. One that runs out of steps may have up to 50 meV left. The size correction (after Kumagai and Oba) uses a static permittivity of 14.8 to 15.3 by axis. Across a direct gap of only 0.45 eV that permittivity may be too large, and so the correction too small.", "Only the nearest neighbours are listed, so longer bonds may be left out.", "The remaining notes are on the crystal's structure and ground state.", "The ground state's two gaps alone don't show whether spin–orbit coupling has inverted the bands.", "With spin–orbit coupling a gap in r²SCAN+rVV10 is usually too narrow, unless the bands are inverted, so it needn't be nearer the real one than the gap without."], "caution": "The crystal's structure or ground state is in some doubt; see the notes after the results.", "values": {"host_band_gap_eV": 0.74, "stable_charges": [1, 0], "transition_levels": [{"charges": "+1/0", "above_valence_band_eV": 0.73, "below_conduction_band_eV": 0.01, "kind": "shallow donor"}], "formation_energy_with_fermi_level_at_valence_band_top_eV": {"+1": 0.52, "0": 1.25, "-1": 2.24}, "formation_energy_with_fermi_level_in_mid_gap_eV": 0.89, "growth_for_these_energies": {"favours_the_defect": "most", "chemical_potentials_from_elements_at_0_K_eV": {"Si": 0.0, "Ga": -0.39}, "in_equilibrium_with": ["elemental Sb", "elemental Si"]}}, "structure": {"cell": {"a": 4.301, "c": 7.094}, "sites": [["Ga", "2b", "1/3", "2/3", 0], ["Sb", "2b", "1/3", "2/3", 0.3737]], "relaxed_in": "r²SCAN+rVV10", "starting_structure": "a calculated one from the Materials Project"}, "ground_state": {"method": "r²SCAN+rVV10", "program": "our DFT code", "energy_above_hull_meV_per_atom": 12, "magnetic_order": "none"}, "notes_on_the_results": {"notes": ["Aligned by the mean electrostatic potential, HSE06's valence-band top lies 0.13 eV below r²SCAN+rVV10's, and its conduction-band bottom 0.20 eV above r²SCAN+rVV10's, whose gap is 0.41 eV with the supercell's settings. These values leave out spin–orbit coupling, which narrows the ground state's gap by 0.23 eV. Unless it is said below, a deep level stays put while those edges move, so its depth changes by that edge's shift.", "The level (+1/0) is shallow: no deeper state of its electron was found by a search that began in PBEsol, and a hydrogen-like model with a calculated band mass of 0.1 free-electron masses binds it by under 0.01 eV. No negative state was found to be stable in the gap (though the crossing (+1/−1) lies only 0.12 eV inside the conduction band).", "At a charge of +1, it has 4 Sb at 2.61 Å, where Ga had 4 Sb at 2.64 Å.", "At a charge of −1 it or the atoms near it can rearrange, but the best such structure that was found misses being stable by 0.25 eV where it comes nearest: it has 3 Sb at 2.64 Å and 1 Ga at 3.11 Å, where Ga had 4 Sb at 2.64 Å (of which 1 Sb is now 4.08 Å away), and lies 1.8 Å off the site.", "The remaining notes are on the crystal's structure and ground state.", "The crystal lies 12 meV per atom above another structure of this formula, one from the Materials Project in space group F-43m.", "In r²SCAN+rVV10, a gap as narrow as this crystal's is often half the real one, or less."], "on_the_method": {"known_error": "Twenty donors' levels were 0.15 eV from measured ones on average, but the seven deeper than 0.1 eV were 0.4 off and the worst 1.4; formation energies were 0.5 eV off for Schottky and Frenkel pairs, nearly all in halides, and a like calculation of neutral oxygen vacancies was 0.8 eV off."}}, "run_times": {"this_property": ["Our DFT code, r²SCAN single point, 2 runs (4 atoms): 6 s (108 k-points) and 9 s (486 k-points) on 4 vCPUs.", "Our DFT code, r²SCAN single point with band energies, 2 runs (4 atoms, 245 k-points): 7 s (bands at 15 k-points) and 12 s (bands at 112 k-points) on 4 vCPUs (Intel Xeon).", "Our DFT code, HSE06 single point with band energies (4 atoms, 196 k-points, bands at 2 k-points): 27 s on 16 vCPUs (AMD EPYC).", "Our DFT code, r²SCAN single point with band energies (4 atoms, 196 k-points, bands at 4 k-points): 6 s on 4 vCPUs (AMD EPYC).", "Our DFT code, r²SCAN DFPT Γ-point phonons, permittivity and Born charges with their ground state (4 atoms, 486 k-points, 1,568-point k-mesh for the density and further k-points of its own for the field's response): 68 s on 16 vCPUs (AMD EPYC).", "pydefect, finite-size charge corrections, 11 runs: 2 to 3 s each on 4 vCPUs, summing to 24 s.", "Its runs, timed or not, include those on the perfect crystal, and any on an element, but not those behind its hull of competing phases."]}}